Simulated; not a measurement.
{"formula": "CeTaO4", "space_group": "I4_1/a", "property": "magnetic ground state among collinear orders", "method": {"name": "r²SCAN+U (U = 1 eV on Ce)", "program": "dft", "known_error": "On oxides and halides of Ce and uranium we have tested it on only two measured magnets, which are too few to give its error."}, "notes": ["The moments are spins alone, and a site's is that within a sphere whose radius is about 0.4 of its atom's shortest bond.", "The values with spin–orbit coupling rest on a further run, with no atom moved and the spins started along c. All the others leave it out. A small change in Ce's spin doesn't show that the coupling matters little.", "The electrons with a U may settle in several states, and this is the lowest that a search found in this cell. The moment on Ce is the spin alone, without the orbital moment, which opposes the spin and is usually larger.", "In our tests on UO₂, CeO₂ and CeF₃, the gap in r²SCAN+U was about 1 to 3 eV too narrow (against the measured gaps in Chen and Kaltsoyannis, J. Phys. Chem. C 126, 11426, 2022; Lukens et al., Chemical Science, 2023; and Itoh et al., Journal of Luminescence, 2009)."], "caution": "Some of these results are doubtful; see the notes after them.", "values": {"magnetic_order": "ferromagnetic", "kind_of_order_is_decided_in_this_method": false, "net_moment_μB_per_formula_unit": 1.0, "magnetisation_T": 0.14, "site_moments_μB": {"Ce": 0.95}, "with_spin_orbit": {"sizes_of_spin_moments_μB": {"Ce": 0.94}, "net_spin_moment_μB_per_formula_unit": 0.99}, "without_it_on_the_same_k_points": {"sizes_of_spin_moments_μB": {"Ce": 0.95}, "net_spin_moment_μB_per_formula_unit": 1.0}, "list_of_orders": [{"order": "parallel spins", "energy_meV_per_magnetic_atom": 0}, {"order": "spins opposed in 1/4 of the Ce–Ce pairs at 3.94 Å and half at 5.37 Å", "energy_meV_per_magnetic_atom": 0.1}, {"order": "spins opposed in half of the Ce–Ce pairs at 3.94 Å and all at 5.37 Å", "energy_meV_per_magnetic_atom": 0.1}, {"order": "spins opposed in half of the Ce–Ce pairs at 3.94 Å and none at 5.37 Å", "energy_meV_per_magnetic_atom": 0.2}, {"order": "spins opposed in all of the Ce–Ce pairs at 3.94 Å and none at 5.37 Å", "energy_meV_per_magnetic_atom": 0.4}]}, "structure": {"origin_choice": 2, "cell": {"a": 5.375, "c": 11.498}, "sites": [["Ce", "4a", 0, 0.25, 0.125], ["Ta", "4b", 0, 0.25, 0.625], ["O", "16f", 0.1657, 0.0071, 0.712]], "relaxed_in": "r²SCAN+U (U = 1 eV on Ce)", "starting_structure": "a calculated one from the Open Quantum Materials Database"}, "ground_state": {"method": "r²SCAN+U", "program": "dft", "energy_above_hull_meV_per_atom": 17}, "notes_on_the_results": {"notes": ["By their coarse meshes of k-points, the list's energies can be several meV off.", "The lowest orders that were compared lie within 1 meV per magnetic atom of each other, so in this method the crystal would order only below about 10 K, if at all, unless other pairs of spins couple more strongly.", "The crystal lies 17 meV per atom above another structure of this formula, a measured one (COD 9009752) in space group P2_1/c.", "The magnetic order is undecided, since the lowest states are too close to rank with confidence. One of them has opposed spins and no net moment, and the values are for another.", "This is the lowest state found from seven collinear starts. The list's distances and energies, per Ce, are from rougher runs with fewer k-points, on the structure relaxed from parallel spins. With the full k-points, and relaxed only where that promised a gain, the best other state lies 0.1 meV per Ce higher. The gap depends on the order: in r²SCAN+U and on the same k-points, another state, with opposed spins and no net moment, has a gap that is 0.07 eV wider. In the rougher runs, an opposed order at +0.4 meV per Ce has a gap in r²SCAN+U that is 0.13 eV wider than parallel spins'. The list leaves out further states, from +0.3 up."]}}